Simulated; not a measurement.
{"formula": "Ag2VO2(AsO4)", "space_group": "P-1", "property": "Seebeck coefficient against doping and temperature", "of": {"carriers": "holes"}, "method": {"name": "Boltzmann equation at a constant relaxation time, on r²SCAN's bands with spin–orbit coupling", "program": "The DFT code and BoltzTraP2 26.3.1", "known_error": "In our only tests with gaps over 1 eV in r²SCAN, on three oxides and TiCoSb, whose gaps reach 2.2 eV, it fell short of all 14 measured coefficients, typically by a third."}, "notes": ["BoltzTraP2 interpolated the bands from 334 k-points that symmetry leaves distinct, and misses further points near the edges by about 1 meV.", "Each mass is that of one parabolic band with as many holes and the same conductivity or Seebeck coefficient.", "The values without an axis are for grains of all orientations side by side. In so low a symmetry the axes are the conductivity's principal ones, which are found anew at each doping and temperature.", "While one sign of carrier conducts, the coefficient depends on how the relaxation time changes with energy, and not on its length. The second set of values has scattering in proportion to the density of states, which in doped crystals missed measurements by more, nearly always falling short, and sometimes had the wrong sign.", "Doping only moves the Fermi level in the static crystal's bands, which is crude at 10²¹ per cm³. Phonon drag and polarons are left out, and whether the crystal can be so doped or so heated isn't calculated.", "The remaining notes are on the crystal's structure and ground state.", "r²SCAN puts Cu's and Ag's filled d levels too high, so such a compound's gap is typically 0.8 to 1.5 eV too narrow, and can close."], "caution": "Some of these results are doubtful; see the notes after them.", "values": {"net_doping_per_cm3": [1e+18, 1e+19, 1e+20, 1e+21], "seebeck_coefficient_microvolt_per_K": {"300 K": [742, 544, 346, 152], "600 K": [800, 601, 403, 205], "900 K": [814, 630, 432, 233]}, "seebeck_coefficient_with_scattering_by_density_of_states_microvolt_per_K": {"300 K": [702, 504, 307, 125], "600 K": [785, 587, 389, 196], "900 K": [781, 625, 427, 230]}, "seebeck_coefficient_by_axis_microvolt_per_K": {"best conducting": {"300 K": [742, 544, 346, 154], "600 K": [802, 603, 405, 208], "900 K": [815, 632, 434, 234]}, "second": {"300 K": [744, 546, 348, 149], "600 K": [791, 592, 394, 193], "900 K": [814, 618, 420, 220]}, "third": {"300 K": [732, 534, 337, 154], "600 K": [822, 624, 426, 234], "900 K": [805, 661, 463, 266]}}, "conductivity_over_relaxation_time_1e18_per_ohm_m_s": {"300 K": [0.0048, 0.048, 0.47, 4.2], "600 K": [0.0033, 0.033, 0.32, 3.0], "900 K": [0.0026, 0.025, 0.25, 2.4]}, "conductivity_over_relaxation_time_by_axis_1e18_per_ohm_m_s": {"best conducting": {"300 K": [0.007, 0.07, 0.69, 6.1], "600 K": [0.0048, 0.048, 0.48, 4.4], "900 K": [0.0038, 0.038, 0.37, 3.5]}, "second": {"300 K": [0.006, 0.06, 0.59, 5.2], "600 K": [0.0039, 0.039, 0.39, 3.5], "900 K": [0.0029, 0.029, 0.29, 2.7]}, "third": {"300 K": [0.0015, 0.015, 0.15, 1.2], "600 K": [0.0011, 0.011, 0.11, 1.0], "900 K": [0.00099, 0.0096, 0.096, 0.93]}}, "undoped_seebeck_coefficient_microvolt_per_K": {"900 K": -554}, "undoped_seebeck_coefficient_with_scattering_by_density_of_states_microvolt_per_K": {"900 K": -845}, "undoped_seebeck_coefficient_by_axis_microvolt_per_K": {"best conducting": {"900 K": -820}, "second": {"900 K": 67}, "third": {"900 K": 346}}, "undoped_conductivity_over_relaxation_time_1e18_per_ohm_m_s": {"900 K": 0.00052}, "undoped_conductivity_over_relaxation_time_by_axis_1e18_per_ohm_m_s": {"best conducting": {"900 K": 0.0011}, "second": {"900 K": 0.00023}, "third": {"900 K": 0.00018}}, "undoped_carriers_of_each_sign_per_cm3": {"900 K": 4.6e+16}, "fermi_level_below_the_valence_band_top_eV": {"300 K": [-0.17, -0.11, -0.05, 0.02], "600 K": [-0.39, -0.27, -0.15, -0.02], "900 K": [-0.62, -0.45, -0.27, -0.08]}, "conductivity_mass_in_electron_masses": {"300 K": [5.9, 5.9, 5.9, 6.7], "600 K": [8.6, 8.6, 8.7, 9.4], "900 K": [11, 11, 11, 12]}, "seebeck_mass_in_electron_masses": {"300 K": [6.8, 6.8, 6.8, 6.2], "600 K": [5.4, 5.4, 5.3, 5.0], "900 K": [4.5, 4.5, 4.5, 4.2]}, "highest_power_factor_over_relaxation_time_1e10_W_per_m_K2_s": {"300 K": 10, "600 K": 13, "900 K": 13}, "doping_at_that_power_factor_per_cm3": {"300 K": 7e+20, "600 K": 1e+21, "900 K": 1e+21}, "seebeck_coefficient_at_that_power_factor_microvolt_per_K": {"300 K": 183, "600 K": 205, "900 K": 233}, "gap_of_these_bands_eV": 1.67}, "structure": {"cell": {"a": 6.424, "b": 6.376, "c": 7.098, "alpha": 92.69, "beta": 115.85, "gamma": 89.47}, "sites": [["Ag", "2i", 0.1098, 0.3851, 0.2106], ["Ag", "2i", 0.3136, 0.5956, 0.6514], ["V", "2i", 0.1196, 0.08, 0.7296], ["As", "2i", 0.3461, 0.8504, 0.1906], ["O", "2i", 0.0022, 0.7952, 0.4999], ["O", "2i", 0.1653, 0.9966, 0.2579], ["O", "2i", 0.2103, 0.2685, 0.9083], ["O", "2i", 0.2259, 0.8114, 0.926], ["O", "2i", 0.3963, 0.6191, 0.3075], ["O", "2i", 0.4075, 0.0053, 0.7201]], "relaxed_in": "r²SCAN", "starting_structure": "a calculated one from the Materials Project"}, "ground_state": {"method": "r²SCAN", "program": "dft", "energy_above_hull_meV_per_atom": 1, "magnetic_order": "none"}, "notes_on_the_results": {"notes": ["The undoped crystal's own electrons and holes change the coefficient by 10 μV/K or more up to 10¹⁸ per cm³ at 900 K, and the second set's often at heavier doping and lower temperature too. Those values hang on the gap, and on giving electrons and holes the same relaxation time. r²SCAN usually makes a gap too narrow. HSE06 gives these bands a gap of 2.88 eV.", "The holes are so heavy that they may hop rather than move in bands, which the calculation assumes.", "The bands have a gap of 1.67 eV, against a gap of 1.70 eV without spin–orbit coupling.", "Within 0.3 eV of their top, the valence bands have maxima at the zone-boundary point k = (0.5, 0, 0) (one valley), at a point near k = (0.26, 0.17, 0.03) (2 valleys, 0.10 eV lower) and at a point near k = (0.32, 0.03, 0.18) (one valley, 0.26 eV lower). Here k is in the reciprocal axes of the conventional cell. Valleys with a barrier of under 15 meV between them count as one.", "The undoped values hang on the gap, and the coefficient above all on the assumption that electrons and holes have the same relaxation time. At 900 K they hold only for a perfect crystal, since a real one's defects can outnumber so few carriers. At 900 K the coefficient can be tens of μV/K off, since the sums count no state over 18 kT from the Fermi level. At 300 and 600 K the gap is too wide for the sums to give them.", "The highest power factor is sought among the dopings of 10¹⁷ to 10²¹ per cm³ that give the coefficient the carriers' own sign, and leave the Fermi level within 0.5 eV of the gap. At 600 and 900 K it is still rising at one of those limits.", "The remaining notes are on the crystal's structure and ground state.", "The crystal's relaxation moved far from the starting structure."]}, "run_times": {"this_property": ["r²SCAN+SOC single point with band energies, 3 runs (20 atoms, 36 k-points): from 46 s (bands at 76 k-points) to 67 s (bands at 149 k-points) on 16 vCPUs (AMD EPYC), summing to 2.8 min.", "BoltzTraP2, band interpolation and Boltzmann transport (20 atoms, 16 bands, 334 irreducible k-points): 4 s on 4 vCPUs (AMD EPYC).", "BoltzTraP2, band interpolation and search for valleys (20 atoms, 16 bands, 334 irreducible k-points): 2 s on 4 vCPUs (AMD EPYC).", "Together these used 45 vCPU-minutes."]}}